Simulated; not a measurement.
{"material": "amorphous SiO₂/largely crystalline HfO₂ with an oxide layer of 75% Zr and 25% P", "family": "dipole layers between amorphous silica and largely crystalline hafnia", "design": {"dopant": "P", "codopant": "Zr", "share": 75}, "added_cations_1e14_per_cm2": {"P": 1.81, "Zr": 5.44}, "method": "Learned potentials made this structure. NEP89 quenched the two films, and PET-MAD relaxed them, and then, with every mass set to 25 u, melted the middle of the stack at 5000 K, held it at 3200 K for 4.5 ps, cooled it to 1400 K in 9 ps and then to 100 K, and relaxed it. r²SCAN at 500 eV (PAW, Γ point, dipole correction) then relaxed it for up to 12 steps, towards 0.12 eV/Å. Atoms tagged 0 stayed where the potentials put them, and those tagged 2 moved as one body. The undoped stacks' and crystalline oxides' values were calculated beforehand in the DFT code, with the same PAW files. A threshold shift is the vacuum step of a blank, which is the same stack with a layer of HfO₂, less this stack's. In trials with P alone, no chain of bonds joined the silica to the hafnia in 3 of 16 cells. The shift of such a cell is that of two separate faces with the oxide between them, and not of a bonded gate stack.", "check_against_measurements": "This method missed its check: for six elements, differences between mean shifts were 0.32 V off, where 0.25 was allowed and predicting no change gives 0.44. That supports a large change's direction, and not its size. The other quantities are unchecked. No measured shift was compared for P. No measured shift was compared for Zr.", "limits": "There is no silicon channel, gate metal or fixed charge, and the layer was put at the interface by hand. The potentials have no explicit long-range electrostatics. PET-MAD's energies favour large dipoles more than r²SCAN's do, so it probably exaggerates differences between layers. The slab's free faces can set its gap. The melt's height is fixed by an assumed volume for each oxide, which the added thickness mostly repeats.", "note": "This is one small glass. Its step scatters from glass to glass by 0.6 to 1.2 V, depending on the layer, so only the mean of many is a prediction. A state's shares are as the DFT code divides it among the atoms, and another division would give other shares.", "zero_of_the_shifts": "The blank only adds HfO₂ to HfO₂, which should shift nothing, yet its vacuum step lies 0.26 ± 0.05 V from that of the stack with no layer, for an unknown cause. So the zero of these shifts is unsure by about that much, and those from the blank were mostly more negative than the measured ones. This layer's mean shift is negative from the blank and positive from the stack with no layer, so the calculation doesn't show which way it moves a threshold.", "threshold_shift_of_all_cells_V": {"mean": -0.114, "standard_error": 0.075, "cells": 125, "mean_from_the_stack_with_no_layer": 0.138}, "r2SCAN": {"vacuum_step_hafnia_less_silica_eV": -1.177, "slab_gap_eV": 4.092, "highest_filled_state_shares": {"O": 0.95, "Si": 0.03, "Hf": 0.0, "Zr": 0.01, "P": 0.0}, "lowest_empty_state_shares": {"O": 0.52, "Si": 0.0, "Hf": 0.4, "Zr": 0.08, "P": 0.0}, "threshold_shift_V": -0.462, "largest_force_left_eV_per_angstrom": 0.114, "dopants": {"P": {"effective_coordination_number": 3.9, "oxygen_bond_angstrom": 1.538, "share_of_its_oxygens_on_Si": 0.14, "share_of_its_oxygens_on_Hf": 0.57}, "Zr": {"effective_coordination_number": 5.39, "oxygen_bond_angstrom": 2.088, "share_of_its_oxygens_on_Si": 0.19, "share_of_its_oxygens_on_Hf": 0.69}}, "Si_O_Si_bridges": 44, "oxygens_on_one_Si": 8, "O_O_bonds": 0}, "HSE06_on_that_structure": {"vacuum_step_hafnia_less_silica_eV": -1.28, "slab_gap_eV": 5.195}, "structure_from_the_learned_potentials": {"cell_angstrom": [10.5, 10.5, 29.0], "elements": "O O Si O Si O Si O O O O Si O Si O O Si O O O O O O Si O O O O Si O O O Si Si Si O O Si O O Si O Si O O Si Si O O Si O Si Si O Si Si O O O O O O O O O O O Si O O Si Si O O Hf Hf O O O Hf Hf O O O O Hf Hf O Hf O Hf Hf O O O O O O O Hf Hf O O O O O O O O O Hf Hf O O O Hf Hf O O Hf O Hf O O O O Hf O Hf Hf O Hf Hf O O O O O Hf O Hf O O O O O Zr O O P O O Zr O O Zr O O O O Zr O O Zr O Zr O P O", "tags": "0000110011101101010100000011000010000101101100111010111101000110010010101112212211121221222121112122111121111221121212222122211122211222121212211111111111111111111111111", "positions_angstrom": [[2.664, 7.051, 7.28], [5.564, 3.476, 7.751], [6.219, 0.589, 6.781], [2.446, 10.055, 8.691], [4.022, 4.332, 11.527], [7.132, 9.701, 9.82], [6.163, 3.412, 6.25], [1.375, 8.033, 5.247], [0.019, 7.481, 12.104], [6.738, 7.022, 9.862], [1.13, 9.75, 12.867], [8.824, 4.387, 7.068], [4.377, 5.889, 11.645], [7.68, 1.578, 12.039], [7.292, 1.156, 7.893], [8.747, 5.747, 12.155], [5.41, 6.345, 5.757], [3.758, 7.227, 9.543], [6.736, 7.254, 5.448], [9.652, 0.028, 9.081], [0.376, 8.959, 7.498], [8.032, 5.595, 7.748], [9.531, 3.603, 8.309], [0.558, 3.048, 8.331], [3.46, 4.846, 8.329], [6.916, 9.828, 6.046], [7.173, 3.025, 12.548], [7.967, 1.551, 10.451], [0.179, 8.973, 5.9], [4.008, 6.889, 5.063], [3.392, 2.081, 8.351], [5.607, 4.732, 5.433], [0.975, 3.874, 11.174], [7.649, 8.38, 6.238], [3.836, 6.4, 8.206], [9.908, 4.815, 5.928], [5.872, 1.86, 5.784], [1.187, 8.59, 11.773], [5.21, 6.528, 7.356], [0.489, 5.308, 10.678], [9.954, 2.559, 13.625], [7.77, 8.082, 7.849], [3.994, 7.394, 11.116], [9.306, 6.888, 9.697], [9.162, 8.438, 5.601], [3.307, 0.58, 7.729], [7.955, 6.822, 8.81], [8.846, 0.611, 15.756], [0.069, 3.399, 12.41], [0.934, 4.253, 5.822], [2.474, 3.992, 11.733], [4.21, 3.451, 8.615], [8.05, 0.436, 9.249], [7.691, 8.261, 11.997], [0.683, 9.781, 8.859], [6.715, 8.424, 10.765], [0.987, 2.714, 5.201], [4.587, 3.55, 10.237], [1.383, 4.032, 7.352], [1.86, 5.415, 5.189], [4.829, 0.07, 7.477], [1.019, 2.897, 9.868], [0.84, 9.023, 10.261], [2.594, 0.757, 6.274], [7.766, 3.491, 6.269], [2.657, 7.324, 18.929], [0.278, 0.039, 5.393], [2.464, 6.873, 5.66], [6.777, 0.384, 12.65], [0.528, 1.597, 7.582], [9.819, 6.336, 11.137], [1.073, 1.298, 6.052], [7.278, 5.597, 14.557], [5.1, 5.134, 18.524], [6.392, 6.816, 18.958], [2.584, 8.588, 23.516], [1.113, 8.591, 22.123], [5.314, 1.992, 17.895], [9.084, 8.599, 21.916], [2.585, 1.586, 23.516], [9.44, 8.483, 19.75], [7.666, 5.133, 19.208], [6.88, 6.827, 16.982], [1.438, 10.339, 23.937], [5.068, 8.306, 18.109], [2.584, 5.084, 23.514], [0.001, 3.337, 22.401], [10.292, 3.304, 20.264], [7.838, 5.09, 23.5], [3.882, 6.837, 23.886], [5.247, 6.838, 22.411], [9.403, 1.636, 19.819], [3.881, 10.337, 23.891], [8.977, 3.346, 14.709], [9.512, 6.716, 18.026], [9.569, 6.667, 15.192], [9.084, 1.588, 21.918], [2.88, 3.262, 19.619], [1.116, 5.087, 22.118], [5.245, 10.338, 22.413], [9.746, 5.076, 19.434], [2.575, 10.283, 19.462], [7.565, 8.311, 19.461], [10.405, 1.476, 18.007], [3.83, 8.592, 21.93], [3.051, 1.189, 17.407], [4.912, 6.935, 20.335], [1.206, 5.32, 18.865], [0.386, 8.862, 18.306], [6.36, 8.589, 22.117], [5.248, 3.337, 22.41], [8.935, 2.401, 16.714], [5.442, 3.017, 20.265], [6.362, 1.586, 22.124], [6.467, 1.691, 15.096], [0.003, 6.838, 22.399], [3.235, 5.156, 19.389], [9.135, 6.842, 23.869], [6.692, 10.336, 23.935], [7.837, 8.59, 23.502], [9.088, 5.09, 21.916], [4.65, 1.382, 16.115], [1.437, 3.338, 23.937], [9.133, 10.341, 23.879], [3.834, 1.585, 21.93], [5.039, 10.382, 20.26], [1.385, 0.13, 17.811], [9.696, 4.192, 17.449], [7.839, 1.587, 23.506], [10.499, 10.341, 22.403], [3.882, 3.334, 23.886], [3.909, 8.748, 19.796], [6.369, 3.573, 18.613], [6.362, 5.09, 22.116], [6.693, 3.342, 23.932], [1.44, 6.836, 23.932], [10.316, 6.834, 20.362], [9.132, 3.34, 23.872], [1.034, 7.028, 17.77], [3.834, 5.084, 21.93], [6.879, 3.661, 14.404], [1.116, 1.589, 22.121], [6.694, 6.84, 23.93], [10.098, 10.342, 20.27], [1.716, 6.62, 15.888], [9.062, 9.188, 14.089], [8.381, 7.2, 13.582], [1.329, 9.812, 16.027], [3.064, 4.939, 17.131], [3.833, 3.542, 14.383], [3.334, 2.136, 14.57], [6.771, 8.304, 14.651], [7.319, 10.307, 14.488], [5.172, 8.469, 11.319], [4.145, 6.596, 15.462], [0.158, 10.307, 14.522], [0.522, 1.825, 14.562], [2.642, 7.868, 11.839], [9.092, 1.34, 12.932], [4.577, 3.762, 13.024], [5.457, 8.001, 16.112], [2.76, 4.676, 14.628], [7.312, 3.752, 16.597], [8.51, 5.653, 16.413], [4.949, 3.746, 15.407], [3.953, 1.575, 19.533], [7.96, 2.142, 18.593], [2.949, 5.727, 15.869], [5.234, 10.019, 15.775]]}, "structure_after_r2SCAN": {"cell_angstrom": [10.5, 10.5, 29.0], "elements": "O O Si O Si O Si O O O O Si O Si O O Si O O O O O O Si O O O O Si O O O Si Si Si O O Si O O Si O Si O O Si Si O O Si O Si Si O Si Si O O O O O O O O O O O Si O O Si Si O O Hf Hf O O O Hf Hf O O O O Hf Hf O Hf O Hf Hf O O O O O O O Hf Hf O O O O O O O O O Hf Hf O O O Hf Hf O O Hf O Hf O O O O Hf O Hf Hf O Hf Hf O O O O O Hf O Hf O O O O O Zr O O P O O Zr O O Zr O O O O Zr O O Zr O Zr O P O", "tags": "0000110011101101010100000011000010000101101100111010111101000110010010101112212211121221222121112122111121111221121212222122211122211222121212211111111111111111111111111", "positions_angstrom": [[2.664, 7.051, 7.28], [5.564, 3.476, 7.751], [6.219, 0.589, 6.781], [2.446, 10.055, 8.691], [4.154, 4.338, 11.504], [7.146, 9.721, 9.782], [6.163, 3.412, 6.25], [1.375, 8.033, 5.247], [0.105, 7.403, 12.051], [6.781, 7.017, 9.85], [1.159, 9.736, 12.799], [8.824, 4.387, 7.068], [4.51, 5.894, 11.654], [7.856, 1.557, 11.97], [7.292, 1.156, 7.893], [8.793, 5.677, 11.991], [5.41, 6.345, 5.757], [3.795, 7.212, 9.556], [6.736, 7.254, 5.448], [9.69, 0.001, 9.073], [0.376, 8.959, 7.498], [8.032, 5.595, 7.748], [9.531, 3.603, 8.309], [0.558, 3.048, 8.331], [3.46, 4.846, 8.329], [6.916, 9.828, 6.046], [7.313, 2.977, 12.483], [8.098, 1.565, 10.383], [0.179, 8.973, 5.9], [4.008, 6.889, 5.063], [3.392, 2.081, 8.351], [5.607, 4.732, 5.433], [1.091, 3.879, 11.133], [7.649, 8.38, 6.238], [3.836, 6.4, 8.206], [9.908, 4.815, 5.928], [5.872, 1.86, 5.784], [1.248, 8.54, 11.742], [5.21, 6.528, 7.356], [0.564, 5.279, 10.587], [10.077, 2.581, 13.599], [7.77, 8.082, 7.849], [4.079, 7.388, 11.122], [9.38, 6.896, 9.615], [9.162, 8.438, 5.601], [3.307, 0.58, 7.729], [7.989, 6.821, 8.796], [8.79, 0.506, 15.62], [0.314, 3.409, 12.459], [0.934, 4.253, 5.822], [2.595, 4.049, 11.638], [4.21, 3.451, 8.615], [8.094, 0.429, 9.21], [7.845, 8.252, 11.886], [0.71, 9.754, 8.858], [6.787, 8.434, 10.731], [0.987, 2.714, 5.201], [4.685, 3.553, 10.208], [1.383, 4.032, 7.352], [1.86, 5.415, 5.189], [4.829, 0.07, 7.477], [1.046, 2.866, 9.86], [0.884, 8.961, 10.234], [2.594, 0.757, 6.274], [7.766, 3.491, 6.269], [2.906, 6.969, 19.136], [0.278, 0.039, 5.393], [2.464, 6.873, 5.66], [6.991, 0.315, 12.523], [0.528, 1.597, 7.582], [9.895, 6.307, 11.035], [1.073, 1.298, 6.052], [7.326, 5.516, 14.426], [5.296, 4.871, 18.396], [6.679, 6.586, 18.739], [2.943, 8.298, 23.331], [1.473, 8.301, 21.937], [5.536, 1.785, 17.704], [9.444, 8.309, 21.73], [2.945, 1.296, 23.33], [9.806, 8.182, 19.514], [7.948, 4.932, 18.953], [7.138, 6.672, 16.767], [1.797, 10.05, 23.751], [5.222, 7.993, 17.922], [2.944, 4.794, 23.328], [0.361, 3.048, 22.215], [10.549, 2.994, 20.084], [8.198, 4.8, 23.315], [4.242, 6.547, 23.7], [5.607, 6.549, 22.225], [9.63, 1.355, 19.635], [4.241, 10.048, 23.706], [9.053, 3.394, 14.584], [9.928, 6.446, 17.82], [9.715, 6.435, 14.918], [9.444, 1.299, 21.733], [3.228, 2.994, 19.563], [1.476, 4.797, 21.932], [5.605, 10.048, 22.227], [10.061, 4.782, 19.237], [2.901, 10.024, 19.341], [7.926, 8.038, 19.195], [10.629, 1.226, 17.831], [4.19, 8.302, 21.745], [3.247, 0.941, 17.32], [5.29, 6.67, 20.188], [1.556, 4.916, 18.81], [0.857, 8.505, 18.154], [6.719, 8.3, 21.931], [5.608, 3.048, 22.224], [9.268, 2.249, 16.52], [5.798, 2.755, 20.108], [6.722, 1.297, 21.938], [6.408, 1.593, 14.844], [0.363, 6.549, 22.213], [3.598, 4.924, 19.528], [9.494, 6.552, 23.683], [7.051, 10.047, 23.749], [8.196, 8.3, 23.316], [9.447, 4.801, 21.73], [4.76, 1.184, 15.984], [1.797, 3.049, 23.751], [9.493, 10.052, 23.693], [4.193, 1.296, 21.744], [5.384, 10.106, 20.089], [1.593, -0.13, 17.729], [10.004, 4.007, 17.243], [8.199, 1.298, 23.32], [10.859, 10.052, 22.218], [4.242, 3.044, 23.7], [4.194, 8.492, 19.654], [6.627, 3.345, 18.421], [6.722, 4.8, 21.93], [7.052, 3.052, 23.746], [1.8, 6.546, 23.746], [10.622, 6.533, 20.178], [9.492, 3.05, 23.686], [1.492, 6.617, 17.704], [4.193, 4.795, 21.744], [6.936, 3.585, 14.332], [1.475, 1.3, 21.936], [7.053, 6.551, 23.744], [10.44, 10.069, 20.028], [1.786, 6.751, 15.576], [9.125, 9.057, 14.069], [8.445, 7.085, 13.451], [1.398, 9.798, 15.872], [3.201, 5.373, 16.919], [3.928, 3.509, 14.354], [3.402, 2.113, 14.525], [6.818, 8.177, 14.402], [7.334, 10.192, 14.376], [5.253, 8.471, 11.318], [4.234, 6.649, 14.956], [0.159, 10.248, 14.441], [0.436, 1.844, 14.762], [2.722, 7.855, 11.847], [9.303, 1.348, 12.834], [4.682, 3.707, 12.984], [5.644, 7.78, 15.913], [2.818, 4.633, 14.497], [7.531, 3.553, 16.441], [8.771, 5.456, 16.22], [5.011, 3.761, 15.388], [4.25, 1.306, 19.391], [8.241, 1.97, 18.41], [3.031, 5.893, 15.511], [5.451, 9.84, 15.719]]}, "run_times": ["melt and quench of 2 cells with the learned potential PET-MAD, 64 runs (169 atoms): 2,249 to 5,240 s each on 4 vCPUs (AMD EPYC, Intel Xeon).", "r²SCAN relaxation, 126 runs (169 atoms): 118 to 813 s each on 16 vCPUs (AMD EPYC, Intel Xeon).", "HSE06 single point, 3 runs (169 atoms): 500 to 731 s each on 16 vCPUs (AMD EPYC)."]}